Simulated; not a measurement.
{"formula": "Ca2SiB2O7", "space_group": "P-42_1m", "property": "point defect", "of": {"defect": "Si vacancy"}, "method": {"name": "HSE06 supercell at one k-point, with the atoms held where r²SCAN left them after a search in PBEsol, and corrected for its size", "program": "VASP 6.6.1, with our DFT code for the band gap and the permittivities, and pydefect 0.10.1 for the correction"}, "notes": ["Charges from +2 to −4 were calculated, in a supercell of 96 atoms whose images lie 10.0 Å apart. There, at one mean-value k-point, away from Γ, VASP relaxed 52 defect structures with PBEsol, and then, with r²SCAN, the best at each charge that the defect held. A relaxation stops, often at its first step in the second functional, once it is predicted to gain under 4 meV more in the first or 8 meV in the second, and that gain is counted. One that runs out of steps may have up to 50 meV left. The size correction (after Kumagai and Oba) uses a static permittivity of 7.6 to 9.4 by axis.", "At a charge of −2 or above, the vacancy's holes can bond the anions around it in many ways. So further starting structures brought those anions together, or moved one towards the empty site. The most promising new structures, if any, were also relaxed in r²SCAN, and count where it finds them clearly lower. A still lower one isn't ruled out.", "Only the nearest neighbours are listed, so longer bonds may be left out.", "The remaining notes are on the crystal's structure and ground state.", "The gap in r²SCAN is typically 20 to 30% too narrow, by our tests."], "caution": "Some of these results are doubtful; see the notes after them.", "structure": {"cell": {"a": 7.103, "c": 4.806}, "sites": [["Ca", "4e", 0.1604, 0.6604, 0.4895], ["Si", "2a", 0, 0, 0], ["B", "4e", 0.3671, 0.8671, 0.0381], ["O", "2c", 0, 0.5, 0.8413], ["O", "4e", 0.3559, 0.8559, 0.7513], ["O", "8f", 0.0788, 0.1763, 0.813]], "relaxed_in": "r²SCAN", "starting_structure": "a measured one from the Crystallography Open Database"}, "values": {"host_band_gap_eV": 7.72, "stable_charges": null, "transition_levels": [{"charges": "+2/0", "above_valence_band_eV": 1.73, "below_conduction_band_eV": 6.0}, {"charges": "0/-1", "above_valence_band_eV": null, "below_conduction_band_eV": null}, {"charges": "-1/-2", "above_valence_band_eV": 2.59, "below_conduction_band_eV": 5.13}, {"charges": "-2/-4", "above_valence_band_eV": null, "below_conduction_band_eV": null}]}, "ground_state": {"method": "r²SCAN", "program": "our DFT code", "energy_above_hull_meV_per_atom": 0, "magnetic_order": "none"}, "notes_on_the_results": {"notes": ["VASP then ran HSE06 on seven of the defect's structures and on the perfect cell, with the atoms held. Those are the states that were stable in r²SCAN or might become so, and the hybrid hasn't tested any other charge. The valence-band top is the perfect cell's highest level, moved by r²SCAN's step from its k-point to the true top, and the gap of 7.7 eV is HSE06's by our DFT code.", "A hybrid can put a charge's structures and spins in another order than r²SCAN does, and tends to favour bonds between anions. So any other one that r²SCAN had relaxed was to be repeated too, if by r²SCAN's differences of energy it would come within 0.2 eV of being stable in HSE06, or within 0.8 eV where it has more such bonds than r²SCAN's choice. That added two runs, at a charge of 0. For the charge of 0, a state with one more such bond and no unpaired electron lies 0.26 eV below the first one that HSE06 ran, and takes its place. r²SCAN had put it 0.07 eV above its own choice.", "The level (+2/0) lies 1.73 eV above the valence-band top and 6.00 eV below the conduction-band bottom. It takes more than one electron at once, but there the charge +1 lies 0.00 eV higher, so near that a negative U isn't shown. (−1/−2) lies 2.59 eV above the valence-band top and 5.13 eV below the conduction-band bottom.", "At a charge of −4, its 4 nearest O (at first 1.64 Å away) move about 0.15 Å outwards. At a charge of −2, its 4 nearest O (at first 1.64 Å away) move by up to 0.2 Å outwards and 0.3 Å inwards, and two O have formed a bond of 1.48 Å. At a charge of −1, with one unpaired electron and 86% of the atoms' spin on two O, its 4 nearest O (at first 1.64 Å away) move by up to 0.2 Å outwards and 0.3 Å inwards, and two O have formed a bond of 1.35 Å. At a charge of 0, one O atom nearby moves 1.3 Å towards the site, and then has 2 O at 1.44 to 1.47 Å, while 2 other O atoms move 0.8 to 0.9 Å. At a charge of +2, one O atom nearby moves 1.4 Å, into the empty site, and then has 2 O at 1.38 to 1.44 Å, while one other O atom moves 1.2 Å towards the site, and 4 atoms have between them formed 3 O–O bonds of 1.38 to 1.44 Å.", "At a charge of −1, HSE06 leaves a force of 1.8 eV/Å, net of any in the perfect cell, on an atom, so that state might gain up to some tenths of an eV by relaxing.", "The study in r²SCAN has these doubts, which the hybrid hasn't tested. With the Fermi level at the conduction-band bottom, B on Si's site and a distant vacancy of B together may cost less, so there this vacancy may turn into such a pair.", "The charge −1 is stable by only 0.02 eV, which is within this method's error, so it may not be stable at all. HSE06 often makes so wide a gap too narrow, by a few tenths of an eV or, in the widest, by over 2 eV, so levels may lie further from one edge or both than is given, and one just inside the true gap may be missed.", "Separate calculations, on this crystal or similar ones, suggest that, at a charge of −1, −2, −3 or −4, the vacancy may have a lower structure than this search found, in which an atom of another element has left its own site for the empty one. So the values that this is estimated to change most aren't given, and others may be off by some tenths of an eV. The other values and notes are for the structures that were found, which may persist behind a barrier that wasn't calculated."], "on_the_method": {"known_error": "This sort of defect wasn't checked systematically, but donors' levels deeper than 0.1 eV were 0.3 eV from measured ones on average, and anion vacancies' 0.5 eV."}}, "run_times": {"this_property": ["Our DFT code, r²SCAN single point (24 atoms, 48 k-points): 16 s on 4 vCPUs (Intel Xeon).", "Our DFT code, HSE06 single point with band energies (24 atoms, 36 k-points, bands at 1 k-point): 24 s on 16 vCPUs (AMD EPYC).", "Our DFT code, r²SCAN single point with band energies (24 atoms, 108 k-points, bands at 4 k-points): 21 s on 4 vCPUs (Intel Xeon).", "Our DFT code, r²SCAN DFPT Γ-point phonons, permittivity and Born charges with their ground state (24 atoms, 48 k-points, further k-points of its own for the field's response): 52 s on 16 vCPUs (AMD EPYC).", "pydefect, finite-size charge corrections, 50 runs: 1 to 4 s each on 4 vCPUs, summing to 1.8 min.", "Its runs, timed or not, include those on the perfect crystal, and the semilocal search for the defect's structures."]}}